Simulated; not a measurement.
{"formula": "PbInCrCl6", "space_group": "P312", "property": "orbital make-up of the electronic states", "method": {"name": "r²SCAN+U+rVV10 (U = 1 eV on Cr), with Löwdin's projections of the states", "program": "our DFT code", "known_error": "In our tests on eleven compounds of Cr to Ni, VASP's U, which acts on other orbitals than our DFT code's, gave the d states 1 to 9 points more of the valence edge, in one made the lowest empty state another band's, and moved the d states' centre up by up to 0.4 eV and the anion's p down by up to 0.6 in the five where those were compared, while another choice of orbitals often changes a share by 10 to 60% of itself."}, "notes": ["Our DFT code projects the states on free atoms' orbitals, made orthogonal by Löwdin's method, and our own script averages over energy, so counts and shares are approximate.", "A shell's centre is the mean energy of the middle 80% of its filled states, over all its element's atoms, and its marks are the means around their 10% and 90% points. Its count includes its share of the bonds, so a formally empty shell has one too.", "Energies are from the valence-band top, and states are counted down to −17 eV. A shell may have gaps between its marks, so its centre is a mean and needn't be a level. Weight in a distant band can pull a mark far out, and the centre too.", "The U lowers the filled states of the shell that it acts on and raises the empty ones, so these figures depend on its size.", "The shares of the highest filled and the lowest empty state are means over any states that are degenerate with them. Those within 0.3 eV can differ, since a flatter band nearby can outweigh that state.", "The rest of the states lies in shells that aren't named, such as most elements' outer s, or in no orbital, as between the atoms. Most metals' empty p shells aren't projected on, so their neighbours' counts and shares take in part of that weight.", "These states are calculated without spin–orbit coupling, which would split In 5p and Pb 6p.", "The remaining notes are on the crystal's structure and ground state.", "In our tests on five chlorides and bromides, the gap in r²SCAN with a U was up to 1.5 eV too narrow.", "r²SCAN+U+rVV10 can choose the wrong magnetic order, or give one to a crystal that really has none."], "values": {"filled_shells": {"Pb 6s": {"electrons_per_atom": 2.0, "centre_eV": -6.66, "lower_mark_eV": -8.1, "upper_mark_eV": -1.0}, "Pb 6p": {"electrons_per_atom": 1.2, "centre_eV": null, "lower_mark_eV": null, "upper_mark_eV": -2.2}, "In 5s": {"electrons_per_atom": 1.9, "centre_eV": -1.89, "lower_mark_eV": -5.0, "upper_mark_eV": -0.1}, "In 5p": {"electrons_per_atom": 0.7, "centre_eV": null, "lower_mark_eV": null, "upper_mark_eV": -2.1}, "Cr 3d": {"electrons_per_atom": 4.5, "centre_eV": -3.01, "lower_mark_eV": -5.4, "upper_mark_eV": -1.3}, "Cl 3p": {"electrons_per_atom": 5.4, "centre_eV": -2.86, "lower_mark_eV": -4.5, "upper_mark_eV": -1.4}}, "shares_within_0.3_eV_of_the_valence_band_top_percent": {"In 5s": 49, "Cl 3p": 39, "Cr 3d": 6, "Pb 6s": 1, "Pb 6p": 1, "the rest": 4}, "shares_within_0.3_eV_of_the_conduction_band_bottom_percent": {"Cr 3d": 58, "Cl 3p": 28, "In 5p": 4, "In 5s": 2, "Pb 6p": 2, "the rest": 7}, "shares_of_the_highest_filled_state_percent": {"In 5s": 52, "Cl 3p": 41, "Pb 6p": 4, "the rest": 3}, "shares_of_the_lowest_empty_state_percent": {"Cr 3d": 59, "Cl 3p": 24, "In 5p": 6, "Pb 6p": 2, "In 5s": 1, "the rest": 8}}, "structure": {"cell": {"a": 6.935, "c": 6.287}, "sites": [["Pb", "1a", 0, 0, 0], ["In", "1d", "1/3", "2/3", 0.5], ["Cr", "1e", "2/3", "1/3", 0], ["Cl", "6l", 0.3883, 0.0588, 0.7776]], "relaxed_in": "r²SCAN+U+rVV10 (U = 1 eV on Cr)", "starting_structure": "a calculated one from the Alexandria database"}, "ground_state": {"method": "r²SCAN+U+rVV10", "program": "our DFT code", "energy_above_hull_meV_per_atom": 84, "magnetic_order": "antiferromagnetic"}, "notes_on_the_results": {"notes": ["Part of Pb 6p lies far down, among the s bands, which pull its lower mark down to −15.1 eV, and can pull its centre too, which comes out at −5.12 eV, so neither is given as a value.", "Part of In 5p lies far down, among the s bands, which pull its lower mark down to −15.2 eV, and can pull its centre too, which comes out at −5.81 eV, so neither is given as a value."]}, "run_times": {"this_property": ["Our DFT code, r²SCAN+U+rVV10 single point with density of states (18 atoms, 36 k-points, 441-point k-mesh for the density of states, spin-polarised): 3.7 min on 16 vCPUs (Intel Xeon)."]}}